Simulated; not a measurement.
{"formula": "ZnAl2S4", "space_group": "I-4", "property": "orbital make-up of the electronic states", "method": {"name": "r²SCAN, with Löwdin's projections of the states", "program": "our DFT code", "known_error": "In our tests on 61 crystals, our DFT code and VASP agreed within 0.05 eV on a centre and 1 point on a share nine times in ten, but another choice of orbitals often changes a share by 10 to 60% of itself, and typically moves a centre by 0.1 eV, or by 0.3 for an early metal's d and 0.7 for a metal's p."}, "notes": ["Our DFT code projects the states on free atoms' orbitals, made orthogonal by Löwdin's method, and our own script averages over energy, so counts and shares are approximate.", "A shell's centre is the mean energy of the middle 80% of its filled states, over all its element's atoms, and its marks are the means around their 10% and 90% points. Its count includes its share of the bonds, so a formally empty shell has one too.", "In our tests against measurement (in arXiv:1505.05245 and arXiv:2007.11150), r²SCAN put the d states of Zn and Cd 1.6 to 3.2 eV too high.", "Energies are from the valence-band top, and states are counted down to −17 eV. A shell may have gaps between its marks, so its centre is a mean and needn't be a level. Weight in a distant band can pull a mark far out, and the centre too.", "The shares of the highest filled and the lowest empty state are means over any states that are degenerate with them. Those within 0.3 eV can differ, since a flatter band nearby can outweigh that state.", "The remaining notes are on the crystal's structure and ground state.", "The gap in r²SCAN is typically 20 to 30% too narrow, by our tests."], "caution": "Some of these results are doubtful; see the notes after them.", "structure": {"cell": {"a": 5.314, "c": 10.348}, "sites": [["Zn", "2a", 0, 0, 0], ["Al", "2b", 0, 0, 0.5], ["Al", "2c", 0, 0.5, 0.25], ["S", "8g", 0.2434, 0.2433, 0.6291]], "relaxed_in": "r²SCAN", "starting_structure": "a calculated one from the Open Quantum Materials Database"}, "values": {"filled_shells": {"Zn 3d": {"electrons_per_atom": 10.0, "centre_eV": -5.81, "lower_mark_eV": -6.0, "upper_mark_eV": -4.9}, "Al 3p": {"electrons_per_atom": 1.6, "centre_eV": null, "lower_mark_eV": null, "upper_mark_eV": -1.5}, "S 3p": {"electrons_per_atom": 4.9, "centre_eV": -2.1, "lower_mark_eV": -4.9, "upper_mark_eV": -0.3}}, "shares_within_0.3_eV_of_the_valence_band_top_percent": {"S 3p": 93, "Zn 3d": 2, "Al 3p": 1, "the rest": 3}, "shares_within_0.3_eV_of_the_conduction_band_bottom_percent": {"Al 3p": 50, "S 3p": 8, "the rest": 42}, "shares_of_the_highest_filled_state_percent": {"S 3p": 95, "Zn 3d": 2, "the rest": 3}, "shares_of_the_lowest_empty_state_percent": {"Al 3p": 55, "S 3p": 8, "the rest": 37}}, "ground_state": {"method": "r²SCAN", "program": "our DFT code", "energy_above_hull_meV_per_atom": 0, "magnetic_order": "none"}, "notes_on_the_results": {"notes": ["Part of Al 3p lies far down, among the s bands, which pull its lower mark down to −12.4 eV, and can pull its centre too, which comes out at −6.09 eV, so neither is given as a value.", "The rest of the states lies in shells that aren't named, such as most elements' outer s, or in no orbital, as between the atoms. At the conduction-band bottom it is so large that the named shells are a poor description. Most metals' empty p shells aren't projected on, so their neighbours' counts and shares take in part of that weight."]}, "run_times": {"this_property": ["Our DFT code, r²SCAN single point with density of states (7 atoms, 6×6×6 k-mesh, 12×12×12 k-mesh for the density of states): 11 s on 16 vCPUs (AMD EPYC)."]}}